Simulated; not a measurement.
{"formula": "Ag2Au3Zn2", "space_group": "C2/m", "property": "relaxed structure and formation energy", "method": {"name": "r²SCAN", "program": "dft", "known_error": "On alloys and other crystals with few anions or none in our tests, it missed measured formation enthalpies by 0.05 eV per atom and volumes by 1.5% on average. Its competing phases and elements may have used any of our builds. Put on one zero, their energies agreed within 0.13 meV per atom in nine of ten, but about one magnetic run in fifty ended in another state."}, "notes": ["A learned potential took the relaxation's first steps, and DFT finished it. No distortion of lower symmetry was looked for, except any that an order of spins or orbitals brings, so the crystal may be unstable against one.", "The values with spin–orbit coupling rest on a further run, with no atom moved. All the others leave it out.", "The hull is built from a list of measured and predicted phases of these elements, in the same method. Most of those were relaxed by a learned potential and then loosely by DFT, which in a few left the potential's cell as it was.", "In our tests the cohesive energies of 22 transition metals missed by 0.4 eV per atom on average, and a compound carries its elements' errors in proportion.", "The states at the Fermi level are averaged over about 0.1 eV.", "A label such as Au1 counts that element's sites, in the structure's order.", "The formation energy is relative to fcc Ag, fcc Au and hcp Zn.", "Our list of phases has no other structure of this formula, so none was compared."], "values": {"formation_energy_eV_per_atom": -0.121, "energy_above_hull_meV_per_atom": 43, "cohesive_energy_eV_per_atom": 2.83, "band_gap_eV": 0.0, "states_at_fermi_level_per_eV_per_atom": 0.24, "unenhanced_sommerfeld_coefficient_mJ_per_K2_per_mol_of_atoms": 0.57, "density_g_per_cm3": 13.48, "volume_Å3_per_atom": 16.49, "magnetic_order": "none", "formation_energy_with_spin_orbit_eV_per_atom": -0.126, "band_gap_with_spin_orbit_eV": 0.0, "states_at_fermi_level_with_spin_orbit_per_eV_per_atom": 0.25, "dimensions_of_bonding": 3, "is_polar": false, "nearest_neighbours_Å": {"Ag–Zn": 2.76, "Au–Zn": 2.76}, "neighbours": {"Ag": "4 Zn (2 at 2.76 and 2 at 2.80 Å), 7 Au at 2.84 to 2.93 Å and 1 Ag at 3.11 Å [cuboctahedron]", "Au1": "6 Zn (4 at 2.83 and 2 at 2.95 Å), 4 Ag at 2.84 Å and 2 Au at 2.85 Å [cuboctahedron]", "Au2": "3 Zn (1 at 2.76 and 2 at 2.82 Å), 4 Au (1 at 2.83, 2 at 2.84 and 1 at 2.85 Å) and 5 Ag (1 at 2.86, 2 at 2.91 and 2 at 2.93 Å) [cuboctahedron]", "Zn": "6 Au at 2.76 to 2.95 Å, 4 Ag (2 at 2.76 and 2 at 2.80 Å) and 2 Zn at 3.06 Å [cuboctahedron]"}, "lowest_mixture_of_other_formulas": [{"formula": "AgAu2Zn", "space_group": "P4/mmm", "share_of_atoms": 0.571, "formation_energy_eV_per_atom": -0.162, "structure_is_by_analogy": true}, {"formula": "AgAuZn", "space_group": "P6_3/mmc", "share_of_atoms": 0.429, "formation_energy_eV_per_atom": -0.169, "structure_is_by_analogy": true}], "energy_above_that_mixture_meV_per_atom": 43}, "structure": {"cell": {"a": 8.929, "b": 4.052, "c": 6.482, "beta": 100.13}, "sites": [["Ag", "4i", 0.4189, 0, 0.2669], ["Au", "2a", 0, 0, 0], ["Au", "4i", 0.1415, 0, 0.4307], ["Zn", "4i", 0.2905, 0, 0.8411]], "relaxed_in": "r²SCAN", "before_relaxation": {"source": "a calculated one from the Alexandria database", "space_group": "C2/m", "cell": {"a": 9.008, "b": 4.122, "c": 6.529, "beta": 99.49}, "sites": [["Ag", "4i", 0.4217, 0, 0.2687], ["Au", "2a", 0, 0, 0], ["Au", "4i", 0.1425, 0, 0.4307], ["Zn", "4i", 0.2892, 0, 0.8422]]}}, "notes_on_the_results": {"notes": ["No lower state came from starting with parallel spins."]}, "run_times": {"relaxation_and_ground_state": ["The learned potential PET-MAD, first guess at the structure, which DFT may not use (7 atoms): 13 s on 4 vCPUs (AMD EPYC).", "r²SCAN single point, 4 runs (7 atoms): from 11 s (288 k-points, light settings) to 19 s (288 k-points, spin-polarised, light settings) on 4 vCPUs (AMD EPYC), summing to 63 s.", "r²SCAN single point (7 atoms, 784 k-points): 13 s on 16 vCPUs (AMD EPYC).", "r²SCAN relaxation, 2 runs (7 atoms): 19 s (784 k-points, 6 steps) and 25 s (360 k-points, 13 steps) on 16 vCPUs (AMD EPYC).", "r²SCAN single point with band energies (7 atoms, 400 k-points, bands at 533 k-points): 13 s on 16 vCPUs (AMD EPYC).", "r²SCAN single point with density of states (7 atoms, 192 k-points, 1,536-point k-mesh for the density of states): 8 s on 16 vCPUs (AMD EPYC).", "r²SCAN+SOC single point with density of states (7 atoms, 192 k-points, 1,536-point k-mesh for the density of states): 28 s on 16 vCPUs (AMD EPYC).", "Together these used 33 vCPU-minutes."]}}